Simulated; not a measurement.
{"formula": "Na2Cu2TeO6", "space_group": "C2/m", "property": "phonon spectrum", "method": {"name": "harmonic phonons by finite displacements in r²SCAN", "program": "The DFT code for the forces and phonopy 4.13 for the interpolation, with our own scripts for the force constants and sums", "known_error": "In our tests of r²SCAN on magnetic insulators, mostly with a U, the highest optical frequency at Γ, without any longitudinal shift, was typically 1% from the measured one and at worst 35% (17 crystals), and the entropy, which lacks the spins' part, up to 22% too low (4)."}, "notes": ["The force constants are from frozen waves at 8 distinct wavevectors, on a superlattice that is at least 10 Å across.", "Its magnetic state has less symmetry than its space group, as has any distortion that comes with it, which can split modes, and where it makes two kinds of one named point, the softer is listed.", "The LO–TO splitting is from Born charges and ε∞ found by perturbation theory with PBEsol+U, on the crystal as relaxed in PBEsol+U, with a U of 7 eV on Cu, so the longitudinal modes and the highest frequency are less sure than the rest.", "The optical frequencies at Γ are without the shift of the longitudinal modes.", "The sums over the modes are given whether or not the crystal survives to each temperature, and leave out anharmonicity, thermal expansion and the spins' part.", "An instability between the calculated wavevectors could be missed, as could a weak one to a uniform strain.", "The Debye temperature is that of a Debye spectrum with the same mean frequency, and can lie far from the usual one, which rests on the sound waves.", "The dispersion's lines are in the reciprocal axes of the conventional cell, and run from Γ up to the wave that doubles the primitive cell. A point with * is interpolated, which is least sure for the lowest branches, and can make a real mode imaginary. At ζ = 0 the longitudinal modes have their shift for that direction. The moments make some equivalent directions unlike. Each line is only one of those, and its indices don't say which.", "Wavevectors q are in the reciprocal axes of the conventional cell. After ≡ comes the shortest equivalent one.", "The values leave out spin–orbit coupling.", "The remaining notes are on the crystal's structure and ground state.", "r²SCAN can choose the wrong magnetic order, or give one to a crystal that really has none."], "caution": "The crystal's structure or ground state is in some doubt; see the notes after the results.", "values": {"has_imaginary_modes": false, "highest_frequency_cm-1": 715, "optical_frequencies_at_gamma_cm-1": [98, 122, 149, 157, 187, 188, 225, 232, 234, 236, 264, 283, 288, 293, 307, 319, 367, 371, 428, 453, 484, 485, 489, 495, 506, 543, 615, 638, 684, 687], "highest_longitudinal_frequency_at_gamma_cm-1": 715, "frequencies_at_zone_boundary_cm-1": {"q = (0, 0, 1/2)": [53, 57, 96, 102, 139, 153, 154, 163, 193, 219, 227, 235, 243, 265, 280, 298, 307, 309, 321, 370, 376, 428, 451, 482, 486, 493, 503, 517, 548, 608, 675, 688, 689], "q = (1/2, 1/2, 0)": [73, 92, 102, 122, 133, 157, 171, 178, 194, 200, 218, 219, 234, 248, 256, 289, 301, 314, 349, 356, 406, 450, 455, 472, 477, 487, 519, 535, 555, 631, 651, 685, 694], "q = (1, 0, 0) ≡ (0, 1, 0)": [90, 104, 106, 132, 140, 143, 149, 158, 160, 197, 235, 247, 248, 259, 262, 273, 281, 285, 345, 358, 417, 435, 450, 463, 467, 513, 531, 539, 559, 615, 639, 688, 713], "q = (1, 0, 1/2) ≡ (0, 1, 1/2)": [92, 106, 113, 128, 147, 149, 154, 159, 187, 209, 215, 217, 239, 250, 256, 283, 295, 296, 351, 357, 434, 435, 450, 455, 468, 516, 519, 534, 567, 634, 645, 688, 689], "q = (1/2, 1/2, 1/2)": [96, 98, 104, 113, 119, 153, 171, 182, 193, 198, 212, 214, 229, 241, 276, 291, 296, 320, 348, 359, 400, 438, 460, 469, 472, 502, 523, 551, 552, 616, 640, 687, 698]}, "dispersion_cm-1": {"(ζ, 0, 0)": {"ζ = 0": [0, 0, 0, 98, 132, 149, 157, 187, 189, 225, 234, 236, 241, 265, 283, 288, 293, 319, 352, 367, 403, 428, 453, 484, 485, 490, 495, 543, 559, 615, 667, 684, 687], "ζ = 1/2*": [75, 95, 103, 126, 135, 141, 154, 158, 193, 199, 215, 234, 256, 259, 270, 275, 287, 317, 352, 382, 410, 430, 440, 461, 480, 500, 520, 526, 564, 626, 658, 683, 693], "ζ = 1": [90, 104, 106, 132, 140, 143, 149, 158, 160, 197, 235, 247, 248, 259, 262, 273, 281, 285, 345, 358, 417, 435, 450, 463, 467, 513, 531, 539, 559, 615, 639, 688, 713]}, "(0, ζ, 0)": {"ζ = 0": [0, 0, 0, 98, 122, 149, 163, 187, 188, 225, 232, 234, 236, 264, 283, 288, 295, 307, 322, 367, 371, 453, 476, 485, 489, 495, 507, 543, 545, 615, 638, 687, 715], "ζ = 1/2*": [53, 69, 95, 122, 131, 151, 158, 172, 195, 202, 215, 237, 243, 252, 260, 281, 289, 318, 324, 351, 416, 450, 453, 460, 487, 510, 517, 544, 551, 614, 639, 689, 712], "ζ = 1": [90, 104, 106, 132, 140, 143, 149, 158, 160, 197, 235, 247, 248, 259, 262, 273, 281, 285, 345, 358, 417, 435, 450, 463, 467, 513, 531, 539, 559, 615, 639, 688, 713]}, "(0, 0, ζ)": {"ζ = 0": [0, 0, 0, 98, 124, 149, 157, 187, 189, 225, 233, 234, 236, 283, 288, 293, 300, 319, 319, 367, 371, 428, 453, 484, 485, 495, 506, 513, 543, 615, 673, 684, 687], "ζ = 1/4*": [36, 40, 69, 100, 127, 155, 156, 170, 193, 222, 231, 233, 241, 271, 286, 297, 304, 313, 320, 368, 374, 428, 452, 483, 486, 494, 505, 515, 546, 612, 674, 686, 688], "ζ = 1/2": [53, 57, 96, 102, 139, 153, 154, 163, 193, 219, 227, 235, 243, 265, 280, 298, 307, 309, 321, 370, 376, 428, 451, 482, 486, 493, 503, 517, 548, 608, 675, 688, 689]}}, "density_of_states": {"bin_width_cm-1": 40, "percent_of_modes": [0, 2, 8, 9, 8, 10, 9, 7, 5, 3, 4, 8, 7, 6, 1, 4, 2, 6]}, "mean_frequency_cm-1": 339, "mean_frequency_by_element_cm-1": {"Na": 207, "Cu": 202, "Te": 248, "O": 444}, "debye_temperature_of_the_mean_frequency_K": 651, "widest_gap_cm-1": 23, "branch_groups": [{"branches": 29, "range_cm-1": [0, 585], "kinetic_energy_percent": {"O": 49, "Na": 21, "Cu": 21}}, {"branches": 4, "range_cm-1": [608, 715], "kinetic_energy_percent": {"O": 93}}], "zero_point_energy_meV_per_atom": 63.1, "vibrational_free_energy_meV_per_atom": {"50 K": 63, "100 K": 61, "200 K": 52, "298 K": 35, "600 K": -54, "1000 K": -227}, "vibrational_entropy_J_per_K_mol_atoms": {"50 K": 1.2, "100 K": 4.8, "200 K": 13.0, "298 K": 20.1, "600 K": 35.3, "1000 K": 47.5}, "isochoric_heat_capacity_J_per_K_mol_atoms": {"50 K": 2.8, "100 K": 8.2, "200 K": 15.7, "298 K": 19.5, "600 K": 23.3, "1000 K": 24.3}, "isochoric_specific_heat_at_298_K_J_per_g_K": 0.541, "mean_on_site_force_constant_N_per_m": {"Na": 63, "Cu": 206, "Te": 693, "O": 211}, "rms_displacement_along_one_axis_at_298_K_Å": {"Na": 0.105, "Cu": 0.085, "Te": 0.063, "O": 0.083}, "rms_displacement_along_one_axis_at_0_K_Å": {"Na": 0.062, "Cu": 0.042, "Te": 0.029, "O": 0.055}, "rms_displacement_by_axis_at_298_K_Å": {"Na": {"a": 0.104, "b": 0.117, "c": 0.094}, "Cu": {"a": 0.092, "b": 0.061, "c": 0.107}, "Te": {"a": 0.064, "b": 0.053, "c": 0.071}, "O": {"a": 0.089, "b": 0.074, "c": 0.092}}}, "structure": {"cell": {"a": 5.77, "b": 8.647, "c": 5.942, "beta": 114.51}, "sites": [["Na", "4g", 0, 0.1851, 0], ["Cu", "4h", 0, 0.3355, 0.5], ["Te", "2c", 0, 0, 0.5], ["O", "4i", 0.2438, 0, 0.34], ["O", "8j", 0.1895, 0.164, 0.7156]], "relaxed_in": "r²SCAN", "starting_structure": "a measured one from the Crystallography Open Database"}, "ground_state": {"method": "r²SCAN", "program": "dft", "energy_above_hull_meV_per_atom": 0, "magnetic_order": "antiferromagnetic"}, "notes_on_the_results": {"notes": ["The zone's boundary is listed only where a wave doubles the cell. The softest mode there has 38% of its kinetic energy on Cu, 35% on Te and 26% on O, and moves the atoms mostly along b.", "The forces are those of its calculated antiferromagnetic order at 0 K.", "The remaining notes are on the crystal's structure and ground state.", "Without a U, the gap in r²SCAN of a compound with moments on an open d shell can be several times too narrow."]}, "run_times": {"this_property": ["r²SCAN single point, 163 runs (spin-polarised): from 17 s (22 atoms, 108 k-points) to 1.7 min (44 atoms, 54 k-points) on 16 vCPUs, summing to 1.7 h.", "PBEsol+U single point, 4 runs (22 atoms, spin-polarised): from 13 s (24 k-points, light settings) to 29 s (40 k-points) on 4 vCPUs (AMD EPYC), summing to 82 s.", "PBEsol+U single point (22 atoms, 168 k-points, spin-polarised): 22 s on 16 vCPUs (AMD EPYC).", "PBEsol+U search for the lowest filling of the orbitals, 2 runs (22 atoms, 12 k-points, spin-polarised, light settings): 9 to 17 s each on 4 vCPUs (AMD EPYC).", "PBEsol+U relaxation (22 atoms, 40 k-points, spin-polarised, 6 steps): 16 s on 16 vCPUs (AMD EPYC).", "PBEsol+U single point with band energies, 3 runs (22 atoms, 168 k-points, spin-polarised): from 21 s (bands at 15 k-points) to 43 s (bands at 146 k-points) on 16 vCPUs (AMD EPYC), summing to 95 s.", "PBEsol+U DFPT permittivity and Born charges with their ground state (22 atoms, 64 k-points, further k-points of its own for the field's response, spin-polarised): 75 s on 16 vCPUs (AMD EPYC).", "phonopy, phonon spectrum and thermal properties from given force constants (11 atoms): 10 s on 4 vCPUs (Intel Xeon).", "phonopy, phonon density of states from given force constants (11 atoms): 6 s on 4 vCPUs (Intel Xeon).", "phonopy, phonon dispersion from given force constants (11 atoms): 2 s on 4 vCPUs (Intel Xeon).", "Together these used 28 vCPU-hours."]}}